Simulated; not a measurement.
{"formula": "GeO2", "space_group": "P4_2/mnm", "property": "the elastic constants, and the bulk, shear and Young's moduli", "method": {"name": "small strains, starting from the crystal as relaxed in AM05", "program": "VASP 6.6.1", "run_in": "AM05", "as_run": ["VASP strained the relaxed crystal, in AM05."], "by_quantity": ["bulk modulus: AM05, Hill's mean"], "in_general": "The cell is strained slightly along each independent direction, its atoms are relaxed, and the elastic constants are read from the stresses, in the ground state's own method and magnetic order. The moduli are Hill's means for a dense polycrystal at 0 K. They say how a perfect crystal gives at first, and nothing of when it yields or breaks. Our DFT code, VASP or ABINIT gives the forces and stresses, and our own scripts fit the constants to them. Outside our DFT code they also relax the atoms, and they correct VASP's stress for its cutoff."}, "notes": ["VASP strained the relaxed crystal, in AM05."], "structure": {"cell": {"a": 4.431, "c": 2.876}, "sites": [["Ge", "2a", 0, 0, 0], ["O", "4f", 0.3067, 0.3067, 0]], "relaxed_in": "AM05", "starting_structure": "a measured one from the Crystallography Open Database"}, "values": {"bulk_modulus_in_GPa": 224, "shear_modulus_in_GPa": 133, "Young's_modulus_in_GPa": 332}, "notes_on_the_results": {"notes": ["Elastic constants in GPa (atoms relaxed under strains of about 1%, x along a and y in the plane of a and b): C₁₁ = 285, C₁₂ = 160, C₁₃ = 165, C₃₃ = 537, C₄₄ = 141, C₆₆ = 239.", "A polycrystal, by Hill's mean: bulk modulus 224 GPa, shear modulus 133 GPa, Young's modulus 332 GPa, Poisson's ratio 0.25."]}, "run_times": {"this_calculation": ["The learned potential PET-OMat, finite-difference Hessian to precondition DFT's relaxation, 4 runs (6 atoms): 7 to 11 s each on 4 vCPUs (AMD EPYC), summing to 34 s.", "VASP, AM05 relaxation in a fixed cell for the elastic constants, 4 runs (6 atoms, 300 k-points): from 31 s (2 steps) to 86 s (4 steps) on 16 vCPUs, summing to 3.8 min.", "Together these used 63 vCPU-minutes."]}}